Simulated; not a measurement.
{"formula": "SrCaMgSbP", "space_group": "Cmc2_1", "property": "piezoelectric response", "method": {"name": "r²SCAN+rVV10, from the Berry phases and stresses of strained cells, the Born charges and the vibrations at Γ, at 0 K, with the response to a field in r²SCAN", "program": "dft", "known_error": "In our tests of r²SCAN on three crystals like wurtzite, d₃₃ was 2 to 20% from the measured one, and a soft crystal's coefficients, or those whose electrons' and atoms' parts largely cancel, can be much further off."}, "notes": ["The coefficients are the independent ones of one domain, in Voigt's notation, with x along a and y in the plane of a and b. e is for a held strain, and d for a free crystal. Both change sign in the inverted crystal.", "The values leave out spin–orbit coupling.", "The remaining notes are on the crystal's structure and ground state.", "The gap in r²SCAN+rVV10 is typically 20 to 30% too narrow, by our tests."], "values": {"largest_longitudinal_e_C_per_m2": 0.49, "largest_longitudinal_d_pC_per_N": 10.7, "largest_shear_d_pC_per_N": 18.1, "size_of_hydrostatic_d_pC_per_N": 3.4, "largest_longitudinal_g_mV_m_per_N": 79.0, "largest_thickness_coupling_k2_percent": 2.8, "largest_shear_thickness_coupling_k2_percent": 4.9, "largest_clamped_film_e31f_C_per_m2": 0.71, "largest_harvesting_figure_GPa": 3.8, "e_C_per_m2": {"e15": -0.03, "e24": 0.35, "e31": -0.21, "e32": 0.66, "e33": -0.15}, "d_pC_per_N": {"d15": -0.7, "d24": 16.7, "d31": -4.8, "d32": 13.2, "d33": -5.0}, "elastic_constants_GPa": {"C11": 99.1, "C12": 32.1, "C13": 30.4, "C22": 70.7, "C23": 24.2, "C33": 65.0, "C44": 20.8, "C55": 37.2, "C66": 39.2}}, "structure": {"cell": {"a": 4.42, "b": 16.774, "c": 7.64}, "sites": [["Sr", "4a", 0, 0.2158, 0], ["Ca", "4a", 0, 0.0372, 0.3718], ["Mg", "4a", 0, 0.4034, 0.2028], ["Sb", "4a", 0, 0.4323, 0.5782], ["P", "4a", 0, 0.1656, 0.6154]], "relaxed_in": "r²SCAN+rVV10", "starting_structure": "a calculated one from the Open Quantum Materials Database"}, "ground_state": {"method": "r²SCAN+rVV10", "program": "dft", "energy_above_hull_meV_per_atom": 15, "magnetic_order": "none"}, "notes_on_the_results": {"notes": ["The longitudinal e is largest in size along (x, y, z) = (0.00, 0.84, 0.55), at +0.49 C/m². Of that, −0.05 comes from the electrons with the atoms held, and +0.54 from the atoms' shifts.", "A plate's most nearly longitudinal thickness vibration has a coupling k² of up to 2.8%, with the plate's normal along (x, y, z) = (0.00, 0.83, 0.56). Along it, the static permittivity with the cell held is 14.5, and the stiffness against stretching is 68 GPa. A shear thickness vibration's k² is up to 4.9%, with the normal along (x, y, z) = (0.00, 0.49, 0.87). Its motion is along (x, y, z) = (0.00, 0.86, −0.52), with an e of 0.38 C/m² in size and a stiffness at zero field of 21.5 GPa. The static permittivity along that normal is 14.9.", "In a film that its substrate holds in the plane, the transverse coefficient e₃₁,f, which is the charge on its faces for a stretch in the plane, is up to 0.71 C/m² in size, with the film's normal along c. With that normal, e₃₁,f is +0.71 C/m² for a stretch along (x, y, z) = (0.00, 1.00, 0.00), against −0.14 for one across that. Of the +0.71, −0.06 comes from the electrons with the atoms held, and +0.77 from the atoms' shifts, to which the vibration at 56 cm⁻¹ (45% Sb and 44% Sr, by kinetic energy) gives +0.48. The harvesting figure e₃₁,f²/ε is up to 3.8 GPa, with the normal along c, where the film's relative permittivity is 15.2.", "In size, the largest longitudinal d is 10.7 pC/N, along (x, y, z) = (0.00, 0.85, 0.53). The largest voltage coefficient g of a plate with electrodes on its faces, which is d over the free crystal's permittivity, both along its normal, is 79.0 mV m/N, along (x, y, z) = (0.00, 0.85, 0.53). The largest shear coefficient of any cut is 18.1 pC/N in size, with the field along c, and the shear in the plane normal to the field. The hydrostatic coefficient, which is the polarisation that an equal pressure on all sides gives, is 3.4 pC/N in size. For a field along the polar axis, in whichever sense gives the larger result, the least of the three principal strain coefficients is −5.0 pC/N."]}, "run_times": {"this_property": ["r²SCAN+rVV10 finite-difference Γ-point phonons with their ground state (10 atoms, 80 k-points): 89 s on 16 vCPUs (AMD EPYC).", "r²SCAN DFPT permittivity and Born charges with their ground state (10 atoms, 80 k-points, further k-points of its own for the field's response): 38 s on 16 vCPUs (AMD EPYC).", "r²SCAN+rVV10 single point with Berry-phase polarisation, 7 runs (10 atoms, 320 k-points): 15 to 23 s each on 16 vCPUs (AMD EPYC), summing to 2.2 min.", "Together these used 69 vCPU-minutes."]}}